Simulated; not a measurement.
{"series": "The residual resistivity of OsAl (CsCl type) as it loses its order", "what_changes": "the long-range chemical order, and lastly the lattice", "about": "These values are gathered from the members' own records, and the series may have further members that aren't given here. A pair of members is compared in the methods that have both. The methods disagree on it if two put it in opposite orders, each by more than any stated margin, and it's otherwise too close to tell if one is within that margin. Signs are counted likewise. A percentage is null where the mean size is within the margin. Agreement between methods doesn't show that they're right.", "quantities": [{"quantity": "the residual resistivity, in µΩ·cm", "methods_and_checks": [{"for": ["an order of 0.75", "an order of 0.00"], "about": "The Kubo–Greenwood formula on plane-wave DFT in VASP, with our own extrapolation from an added scattering rate η to none, in three random supercells of about 200 sites, with their atoms at rest after relaxations by a learned potential and then PBEsol. The cells' scatter leaves a value unsure by several per cent or more, in all the methods alike, so close members' order is unsure. We didn't calculate whether a crystal would hold so much disorder. We compared about 680 of our results with about 3 defects for each 100 sites, in PBEsol, with the dilute limit by another method and program, which they needn't match exactly. In hosts with ample carriers, about 530 defects with no spin gave a median of 0.99 times that limit, with four fifths between 0.78 and 1.22 times, and all between 0.3 and 2.5. Another 70 weak scatterers, whose limit is under 5 µΩ·cm, gave 0.8 to 2.3 times, and 34 that were run with spin 0.2 to 1.9. In semimetals and other hosts with few carriers, 46 gave 0.1 to 3.3 times. That leaves out the cases that we call unresolved and ten whose guests lay in another place, and no larger amount was compared. The functionals share these errors, so their spread is no bound on them. This method narrowly passed its lab check on crystals. r²SCAN (or PBEsol, for three with moments) was off by a factor of 1.32 on average, where our limit for passing is 1.35, against the measured residual resistivities of 21 crystals with 2 to 26% of vacancies or solutes. It gave 0.6 to 1.3 times the measured value, but 3.5 times for one nitride whose perfect crystal is unstable. It put in the right order all ten pairs that differ only in amount, and whose measured values differ by over 20%. None had interstitials or exchanged atoms, and none was of NiAl, TiN, Ru, Mo, Rh or Ir."}, {"for": ["amorphous"], "about": "The Kubo–Greenwood formula on plane-wave DFT in VASP, with our own extrapolation from an added scattering rate η to none, in three glasses of about 140 atoms that a learned potential quenched, with their atoms at rest after relaxations by a learned potential and then PBEsol. The cells' scatter leaves a value unsure by several per cent or more, in all the methods alike, so close members' order is unsure. We haven't tested the size of the glass's cell, or the speed of its quench. This method missed its lab check on glasses. r²SCAN (or PBEsol, for one with moments) was off by a factor of 1.5 on average, where our limit for passing is 1.35, against the measured resistivities of 14 amorphous alloys of transition metals with Si, Al or N. It was too low for 12 of them, and sevenfold too low for the richest in Si. It also put two of Ti with Si in the wrong order, among three pairs that differ only in composition. All were of two elements, only one had N, and none had Cu, Ru, Rh, Ir, B, C, O or two transition metals."}], "members": [{"member": "an order of 0.75", "note": "Its moments began parallel, and its electrons' spins never flip. Unaligned moments or spin–orbit coupling could raise the value. r²SCAN tends to overestimate metals' moments. Spin–orbit coupling, which these values lack, raised the resistivity of a lone defect of their sort by 22% in our other runs. ", "PBEsol": 145.0, "r²SCAN": 153.0, "LDA": 143.0}, {"member": "an order of 0.00", "note": "In the relaxation up to 18% of a cell's atoms on sites moved by over 0.6 Å, so the lattice has partly rebuilt itself, and the name says only how it began. A cell changed its shape by 10%, which a film's surroundings might not allow.", "PBEsol": 193.0, "r²SCAN": 203.0, "LDA": 191.0}, {"member": "amorphous", "note": "A glass began to crystallise in its first quench, and was cooled again faster.", "r²SCAN": 237.0, "PBEsol": 223.0, "LDA": 221.0}], "agreement": {"margin": 2.0, "all methods": {"on_each_member's_sign": {"agree": 3, "disagree": 0}, "on_each_pair's_order": {"agree": 3, "disagree": 0}}, "r²SCAN against PBEsol": {"on_each_member's_sign": {"agree": 3, "disagree": 0}, "on_each_pair's_order": {"agree": 3, "disagree": 0}, "mean_difference": 10.7, "mean_absolute_difference_as_percent_of_the_mean_size": 5.7, "mean_absolute_difference_in_changes_between_members_as_percent_of_their_mean_size": 7.7}, "LDA against PBEsol": {"on_each_member's_sign": {"agree": 3, "disagree": 0}, "on_each_pair's_order": {"agree": 3, "disagree": 0}, "mean_difference": -2.0, "mean_absolute_difference_as_percent_of_the_mean_size": 1.1, "mean_absolute_difference_in_changes_between_members_as_percent_of_their_mean_size": 0.0}}}]}